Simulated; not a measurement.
{"formula": "Pb7V4O8F18", "space_group": "P2_1/c", "property": "band gap", "method": {"name": "HSE06, without phonons or spin–orbit coupling, but for the values that name the coupling", "program": "dft", "known_error": "In our tests on 25 oxides of early transition metals to which it gave 2 to 4 eV, HSE06 missed the measured gap, mostly an edge of absorption, by 0.4 eV on average, and was usually too wide."}, "notes": ["The change that spin–orbit coupling makes to the gap is from HSE06 made self-consistent with it.", "In our tests on five halides of Tl or Pb, HSE06's gap with the coupling was 0.4 to 1.0 eV narrower than the measured one.", "Coordinates of k are in the reciprocal axes of the conventional cell."], "values": {"band_gap_eV": 3.7, "gap_type": "indirect", "valence_top_at": "zone-boundary point k = (0.5, 0.5, 0)", "conduction_bottom_at": "zone-boundary point k = (0.5, 0, 0)", "least_direct_gap_eV": 3.73, "least_direct_gap_at": "zone-boundary point k = (0.5, 0, 0)", "band_gap_with_spin_orbit_eV": 3.68, "least_direct_gap_with_spin_orbit_eV": 3.71}, "structure": {"cell": {"a": 10.207, "b": 7.326, "c": 15.872, "beta": 120.02}, "sites": [["Pb", "2a", 0, 0, 0], ["Pb", "4e", 0.0907, 0.0198, 0.6458], ["Pb", "4e", 0.3537, 0.6535, 0.0297], ["Pb", "4e", 0.471, 0.1738, 0.1837], ["V", "4e", 0.1997, 0.5076, 0.7706], ["V", "4e", 0.2395, 0.1393, 0.9054], ["O", "4e", 0.1416, 0.6018, 0.8396], ["O", "4e", 0.17, 0.2394, 0.2999], ["O", "4e", 0.3853, 0.5165, 0.839], ["O", "4e", 0.3989, 0.2384, 0.9768], ["F", "4e", 0.0277, 0.5107, 0.3433], ["F", "4e", 0.0886, 0.659, 0.0038], ["F", "4e", 0.1309, 0.2228, 0.4512], ["F", "4e", 0.1928, 0.6994, 0.6901], ["F", "4e", 0.2134, 0.1464, 0.1589], ["F", "4e", 0.2631, 0.5279, 0.5115], ["F", "4e", 0.3018, 0.5557, 0.3632], ["F", "4e", 0.3405, 0.0172, 0.6546], ["F", "4e", 0.4745, 0.6762, 0.6733]], "relaxed_in": "r²SCAN", "starting_structure": "a measured one from the Crystallography Open Database"}, "ground_state": {"method": "r²SCAN", "program": "dft", "energy_above_hull_meV_per_atom": 0, "band_gap_eV": 2.59, "band_gap_with_spin_orbit_eV": 2.58, "magnetic_order": "none"}, "run_times": {"this_property": ["HSE06 single point with band energies (74 atoms, 9 k-points, bands at 2 k-points): 39 s on 32 vCPUs (AMD EPYC).", "HSE06+SOC single point with band energies (74 atoms, 9 k-points, bands at 2 k-points): 6.2 min on 32 vCPUs (AMD EPYC).", "Together these used 3.6 vCPU-hours."]}}